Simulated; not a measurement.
{"formula": "AgCu2NiCl6", "space_group": "P-1", "property": "plasma frequency and Fermi velocity", "method": {"name": "r²SCAN+U (U = 3 eV on Cu and 2.4 eV on Ni)", "program": "The DFT code and BoltzTraP2 26.3.1", "known_error": "In our tests on 28 metals, its plasma frequencies missed the measured ones by 13% in the median and were mostly too high, most of all in the magnets Fe and FeSn, at 1.7 and 2.6 times the measured."}, "notes": ["BoltzTraP2 interpolated the bands from 1366 irreducible k-points. The sums over the Fermi surface are at 300 K, without spin–orbit coupling. The plasma frequency is Drude's, unscreened. All electrons are taken to have one mean free path λ, which isn't calculated. Correlations that make electrons heavier are left out.", "These figures depend on the U, and this method can leave a real Mott insulator metallic.", "These are the figures of the magnetic order that is given, and can change much with that order.", "The remaining notes are on the crystal's structure and ground state.", "r²SCAN+U can choose the wrong magnetic order, or give one to a crystal that really has none.", "With a U, an order of the d orbitals can distort a crystal far more than it really does."], "caution": "The crystal's structure or ground state is in some doubt; see the notes after the results.", "values": {"plasma_frequency_eV": 0.95, "rms_fermi_velocity_1e5_m_per_s": 1.19, "resistivity_times_mean_free_path_1e-16_ohm_m2": 68.9, "lowest_plasma_frequency_eV": 0.52, "highest_plasma_frequency_eV": 1.27, "resistivity_times_mean_free_path_along_best_axis_1e-16_ohm_m2": 42.0, "resistivity_times_mean_free_path_along_worst_axis_1e-16_ohm_m2": 202, "spin_polarisation_of_current_percent": 100}, "structure": {"cell": {"a": 6.246, "b": 6.4, "c": 6.96, "alpha": 64.05, "beta": 63.87, "gamma": 61.37}, "sites": [["Ag", "1a", 0, 0, 0], ["Cu", "2i", 0.2202, 0.2331, 0.2972], ["Ni", "1h", 0.5, 0.5, 0.5], ["Cl", "2i", 0.114, 0.4164, 0.736], ["Cl", "2i", 0.2685, 0.8821, 0.2665], ["Cl", "2i", 0.4278, 0.7285, 0.7349]], "relaxed_in": "r²SCAN+U (U = 3 eV on Cu and 2.4 eV on Ni)", "starting_structure": "a calculated one from the Alexandria database"}, "ground_state": {"method": "r²SCAN+U", "program": "dft", "energy_above_hull_meV_per_atom": 68, "magnetic_order": "ferrimagnetic"}, "notes_on_the_results": {"notes": ["The plasma frequency is 1.27 eV at 3° from a, 0.92 at 24° from the normal to the ac plane and 0.52 at 8° from the normal to the ab plane, with a root mean square of 0.95.", "The resistivity times λ is 42.0 × 10⁻¹⁶ Ω m² at 2° from a, 67.5 at 23° from the normal to the ac plane and 202 at 6° from the normal to the ab plane, with a harmonic mean of 68.9.", "The mean plasma frequency is 0.95 eV for the majority spin and 0.00 eV for the minority spin, which add in squares. In these sums the two spins have 0.52 and 0.00 states per eV and atom. With one relaxation time, the current's spin polarisation is 100%, in favour of the majority spin.", "The remaining notes are on the crystal's structure and ground state.", "The crystal's relaxation began in space group R-3 with 10 atoms in the primitive cell, and didn't keep that symmetry.", "The crystal comes out as a metal with its U, which suits insulators: a U favours moments, and an order of charges or orbitals that would open a gap can be missed."]}, "run_times": {"this_property": ["r²SCAN+U single point with band energies, 7 runs (10 atoms, 448 k-points, spin-polarised): from 20 s (bands at 197 k-points) to 2.7 min (bands at 320 k-points) on 16 vCPUs, summing to 6.8 min.", "BoltzTraP2, band interpolation and Boltzmann transport, 3 runs (10 atoms, 6 bands): from 4 s (197 irreducible k-points) to 9 s (1,366 irreducible k-points) on 4 vCPUs (AMD EPYC), summing to 17 s.", "Together these used 1.8 vCPU-hours."]}}